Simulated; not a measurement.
{"formula": "Ce", "space_group": "Fm-3m", "property": "electron–phonon coupling and superconductivity", "method": {"name": "Harmonic phonons and their coupling to the electrons by linear response in r²SCAN, without spin–orbit coupling, and then the isotropic Eliashberg equations, with an assumed μ* of 0.13, the conventional value (arXiv:cond-mat/9604124), which we take at the phonons' root mean square energy", "program": "dft", "known_error": "In our tests on 39 superconductors it gave 0.3 to 5.5 times the measured transition temperature, and typically 1.3 times, on 20 its λ was typically 1.5 times the value inferred from experiment, and a few metals that hardly superconduct, or don't, got transitions of up to 12 K, but no crystal in those tests has f electrons among its bands."}, "notes": ["The mesh of phonons stands for a supercell 16 Å wide. The electrons' smearing of 0.4 eV, with which the phonons were calculated, can hide a weak charge-density wave. For the sums over the Fermi surface, the phonons and their coupling were interpolated onto a much denser mesh.", "r²SCAN treats the f electrons of Ce as ordinary band electrons, which is wrong where they are nearly localised. Their repulsion, which is left out, makes them heavier, and can break pairs or bind them without phonons, so the real heat capacity and transition may be quite different. Spin–orbit coupling is left out, which may matter with Ce.", "A transition temperature of zero means that none was found down to 0.1 K.", "The remaining notes are on the crystal's structure and ground state.", "r²SCAN leaves the 4f electron of trivalent Ce at the Fermi level, which can make an insulator a metal. A partly filled 4f shell has several states in r²SCAN, and a calculation can end in one that is up to 0.1 eV per atom above the lowest."], "caution": "Some of these results are doubtful; see the notes after them.", "structure": {"cell": {"a": 4.664}, "sites": [["Ce", "4a", 0, 0, 0]], "relaxed_in": "r²SCAN", "starting_structure": "a measured one from the Crystallography Open Database"}, "values": {"electron_phonon_coupling_lambda": 0.25, "most_strongly_coupled_share_of_the_zone_that_gives_half_of_lambda_percent": 38, "superconducting_temperature_K": 0.0, "superconducting_temperature_at_other_mu_star_K": {"0.10": 0, "0.16": 0}, "superconducting_temperature_anisotropic_K": 0.0, "sommerfeld_coefficient_with_phonon_enhancement_mJ_per_K2_per_mol_of_formula_units": 4.5, "states_of_both_spins_at_fermi_level_per_eV_per_atom": 1.53, "plasma_energy_eV": 4.6, "root_mean_square_fermi_speed_1e6_m_per_s": 0.37, "coupling_weighted_logarithmic_mean_phonon_energy_meV": 10, "coupling_weighted_root_mean_square_phonon_energy_meV": 12, "lambda_times_mean_square_phonon_energy_meV2": 34, "phonon_energy_below_which_half_of_lambda_lies_meV": 10, "highest_phonon_energy_meV": 18}, "measured": ["The measured resistivity is 74.4 μΩ cm, at room temperature, on a polycrystal (quoted by Wikipedia).", "A measured resistivity includes scattering by defects, and in a magnet by spins.", "Measured on Ce (alpha, Fm-3m): Sommerfeld coefficient 12.8 mJ/(K²·mol of atoms) (low-temperature heat capacity)."], "ground_state": {"method": "r²SCAN", "program": "dft", "energy_above_hull_meV_per_atom": 0, "magnetic_order": "none"}, "notes_on_the_results": {"notes": ["With an eighth of the points on the mesh for the Fermi surface, λ comes out within 1%. The full mesh's density of states is within 3% of the converged one. The phonons' own mesh wasn't refined. The phonons were calculated directly at none of the wavevectors that would double the primitive cell, so an instability there could be missed.", "The remaining notes are on the crystal's structure and ground state.", "Its volume ends 26% smaller and its cell's a ends 10% shorter than in the measured structure from which it began, which is beyond the usual error."]}, "run_times": {"this_property": ["r²SCAN single point (1 atom, 7×7×7 k-mesh): 3 s on 4 vCPUs (AMD EPYC).", "r²SCAN relaxation, 2 runs (1 atom, 4 steps): 4 s (15×15×15 k-mesh) and 5 s (20×20×20 k-mesh) on 4 vCPUs (AMD EPYC).", "r²SCAN DFPT electron–phonon coupling with its ground state, Boltzmann resistivity and Eliashberg equations (1 atom, 15×15×15 k-mesh, 5×5×5 q-mesh, 36×36×36 fine k- and q-mesh): 55 s on 16 vCPUs (AMD EPYC).", "Together these used 15 vCPU-minutes."]}}